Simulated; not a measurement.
{"formula": "AgGaS2", "space_group": "I-42d", "property": "point defect", "of": {"defect": "interstitial Ag"}, "method": {"name": "r²SCAN supercell at one k-point, searched from several starting structures in PBEsol, corrected for its size, and set against HSE06's band edges, with the energies of the states that are stable or nearly so from a larger supercell of 96 atoms", "program": "VASP 6.6.1, with our DFT code for the band edges and the permittivity, and pydefect 0.10.1 for the correction", "known_error": "This sort of defect wasn't checked systematically, but donors' levels deeper than 0.1 eV were 0.4 eV from measured ones on average, and anion vacancies' 0.6 eV; formation energies were 0.5 eV off for Schottky and Frenkel pairs, nearly all in halides, and a like calculation of neutral oxygen vacancies was 0.8 eV off; those tests had no larger supercell."}, "notes": ["Charges from +3 to −1 were calculated, in a supercell of 48 atoms whose images lie 10.5 Å apart. There, at one mean-value k-point, away from Γ, VASP relaxed 42 defect structures with PBEsol, and then, with r²SCAN, the best at each charge that the defect held. A relaxation stops, often at its first step in the second functional, once it is predicted to gain under 4 meV more in the first or 8 meV in the second, and that gain is counted. One that runs out of steps may have up to 50 meV left. The size correction (after Kumagai and Oba) uses a static permittivity of 9.0 to 9.1 by axis.", "Where Ag has a partly filled d or f shell, its levels are less sure, since r²SCAN misplaces such a shell.", "Only its likeliest places were calculated, so a lower one may have been missed. Only the nearest neighbours are listed, so longer bonds may be left out.", "The remaining notes are on the crystal's structure and ground state.", "r²SCAN puts Cu's and Ag's filled d levels too high, so such a compound's gap is typically 0.6 to 1.1 eV too narrow, and can close."], "structure": {"cell": {"a": 5.756, "c": 10.392}, "sites": [["Ag", "4a", 0, 0, 0], ["Ga", "4b", 0, 0, 0.5], ["S", "8d", 0.2893, 0.25, 0.125]], "relaxed_in": "r²SCAN", "starting_structure": "a calculated one from the Materials Project"}, "values": {"host_band_gap_eV": 2.25, "stable_charges": [1, 0], "transition_levels": [{"charges": "+1/0", "above_valence_band_eV": 2.22, "below_conduction_band_eV": 0.03, "kind": "shallow donor"}], "formation_energy_with_fermi_level_at_valence_band_top_eV": {"+1": 0.1, "0": 2.32, "-1": 4.67}, "formation_energy_with_fermi_level_in_mid_gap_eV": 1.23, "growth_for_these_energies": {"favours_the_defect": "most", "chemical_potentials_from_elements_at_0_K_eV": {"Ag": 0.0}, "in_equilibrium_with": ["elemental Ag"]}, "opposite_growth": {"chemical_potentials_from_elements_at_0_K_eV": {"Ag": -0.5}, "in_equilibrium_with": ["elemental S", "solid Ga₂S₃ from the Materials Project"], "adds_to_formation_energy_eV": 0.5}}, "ground_state": {"method": "r²SCAN", "program": "our DFT code", "energy_above_hull_meV_per_atom": 0, "magnetic_order": "none"}, "notes_on_the_results": {"notes": ["Aligned by the mean electrostatic potential, HSE06's valence-band top lies 0.49 eV below r²SCAN's, and its conduction-band bottom 0.22 eV above r²SCAN's, whose gap is 1.54 eV with the supercell's settings. Unless it is said below, a deep level stays put while those edges move, so its depth changes by that edge's shift.", "With r²SCAN, VASP also relaxed the states that are stable or nearly so in a larger supercell, of 96 atoms whose images lie 13.2 Å apart, and corrected them likewise. That changed their energies by −0.01 eV at +1 and +0.07 eV at −1. The results include those changes, while the structures and any other state's energy are the first cell's. Counting from the valence-band top, the first cell alone gave (+1/0) shallow, about 0.032 eV from the conduction-band bottom by a hydrogen-like model.", "The level (+1/0) is shallow: no deeper state of its electron was found by a search that began in PBEsol, and a hydrogen-like model with a calculated band mass of 0.19 free-electron masses binds it by roughly 0.032 eV. No negative state was found to be stable in the gap (though the crossing (+1/−1) lies only 0.03 eV inside the conduction band).", "At a charge of +1, it has 2 S at 2.34 Å and 1 Ag at 2.71 Å, and one Ag atom has moved 1.4 Å away from it.", "At a charge of −1 it or the atoms near it can rearrange, but the best such structure that was found misses being stable by 0.10 eV where it comes nearest: it has 3 S at 2.44 to 2.59 Å, 1 Ga at 2.74 Å and 2 Ag at 2.88 to 2.96 Å, and one Ga atom has moved 1.8 Å away from it.", "The remaining notes are on the crystal's structure and ground state.", "The crystal's relaxation began in space group Cc with 8 atoms in the primitive cell, and ended within 0.03 Å of the higher symmetry of space group I-42d."]}, "run_times": {"this_property": ["Our DFT code, r²SCAN single point, 2 runs (8 atoms): 5 s (60 k-points) and 11 s (245 k-points) on 4 vCPUs (AMD EPYC).", "Our DFT code, HSE06 single point with band energies (8 atoms, 60 k-points, bands at 5 k-points): 75 s on 16 vCPUs (AMD EPYC).", "Our DFT code, r²SCAN single point with band energies (8 atoms, 5×5×5 k-mesh, bands at 4 k-points): 12 s on 4 vCPUs (AMD EPYC).", "Our DFT code, r²SCAN DFPT Γ-point phonons, permittivity and Born charges with their ground state (8 atoms, 100 k-points, further k-points of its own for the field's response): 51 s on 16 vCPUs (AMD EPYC).", "pydefect, finite-size charge corrections, 46 runs: 2 to 3 s each on 4 vCPUs, summing to 1.9 min.", "Its runs, timed or not, include those on the perfect crystal, and any on an element, but not those behind its hull of competing phases."]}}